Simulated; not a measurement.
{"formula": "RbTb2Ag3Te5", "space_group": "Cmcm", "property": "refractive index and optical absorption", "method": {"name": "r²SCAN+rVV10 by independent particles, moved to HSE06's gap, without excitons, local fields, phonons or spin–orbit coupling", "program": "our DFT code", "known_error": "We have no test with 4f electrons held in the core, and in our tests on 54 other crystals with direct gaps over 1.2 eV, it missed the refractive index measured below the gap by 3% on average."}, "notes": ["If p, d or f levels of Te form a band edge, spin–orbit coupling mixes them, which can brighten a weak or forbidden transition, though not one that parity forbids, and can shrink the spread between polarisations. The 4f electrons of Tb are held in the core, so every transition from or to them is missing, and the real crystal can absorb light below these onsets.", "The onsets share the error of HSE06's gap. In our tests on 80 compounds of Cu or Ag, HSE06 missed the measured gap by 0.35 eV on average, and was usually too narrow.", "The remaining notes are on the crystal's structure and ground state.", "Tb is calculated as trivalent, with its 4f electrons held in the core, so their moment and levels are left out. Its PAW file is pslibrary's, regenerated with an added f projector that was set by agreement with VASP.", "r²SCAN+rVV10 puts Cu's and Ag's filled d levels too high, so such a compound's gap is typically 0.6 to 1.1 eV too narrow, and can close.", "With spin–orbit coupling a gap in r²SCAN+rVV10 is usually too narrow, so it needn't be nearer the real one than the gap without.", "The ground state's values with spin–orbit coupling are our DFT code's without it, plus the changes that VASP finds in r²SCAN, since our DFT code can't add it with our PAW files that hold 4f electrons in the core."], "caution": "Some of these results are doubtful; see the notes after them.", "values": {"refractive_index_at_long_wavelengths": 2.91, "electronic_permittivity": 8.47, "refractive_index_at_589_nm": 3.6, "refractive_index_at_589_nm_by_polarisation": {"along a": 3.63, "along b": 3.44, "along c": 3.72}, "birefringence_at_long_wavelengths": 0.182, "birefringence_at_589_nm": 0.284, "abbe_number": null, "onset_of_direct_absorption_at_1_per_μm_eV": 2.05, "onset_above_band_gap_eV": 0.51, "onset_of_direct_absorption_at_10_per_μm_eV": 2.48, "direct_absorption_at_589_nm_per_μm": 2.0, "efficiency_of_an_ideal_solar_cell_0.5_μm_thick_by_direct_absorption_percent": 16.4}, "structure": {"cell": {"a": 4.531, "b": 15.961, "c": 18.348}, "sites": [["Rb", "4c", 0, 0.0566, 0.25], ["Ag", "4c", 0, 0.3351, 0.25], ["Ag", "8f", 0, 0.4154, 0.5286], ["Tb", "8f", 0, 0.1909, 0.5948], ["Te", "4c", 0, 0.7365, 0.25], ["Te", "8f", 0, 0.1746, 0.0728], ["Te", "8f", 0, 0.4397, 0.1234]], "relaxed_in": "r²SCAN+rVV10", "starting_structure": "a measured one from the Crystallography Open Database"}, "ground_state": {"method": "r²SCAN+rVV10", "program": "our DFT code", "energy_above_hull_meV_per_atom": 0, "magnetic_order_without_4f_moments": "none"}, "notes_on_the_results": {"notes": ["Every transition is moved up by 0.38 eV, which makes the least direct gap 1.70 eV, as in HSE06. The band gap in HSE06 is 1.54 eV, and without phonons nothing is absorbed between the two.", "The transition across r²SCAN+rVV10's least direct gap, at Γ, is forbidden or nearly so: its Kane energy 2|p|²/m is under 0.01 eV. The first transition at that point whose mean Kane energy is 1 eV or more lies 0.47 eV higher.", "Direct absorption that is under 1 per μm, but can still matter in a thick piece, begins at the least direct gap of 1.70 eV.", "Some polarisation reaches 1 per μm at 2.01 eV, and at 2.14 eV all of them do, a spread of 0.12 eV. By axis, it is first reached at 2.01 eV along a, 2.14 eV along b and 2.05 eV along c.", "Up to 9 eV, the mean ε₂, smoothed by 0.1 eV, has a peak of 12 at 3.4 eV.", "Light of 589 nm lies above the direct gap, so the index there is the real part of a complex one, which we haven't tested and which can change fast with the wavelength. The mean index rises by 0.5864 from 656 to 486 nm, for an Abbe number of 4.4, which doesn't count, since the crystal absorbs at or near those wavelengths.", "Sunlight (AM1.5G) offers 27.7 mA/cm² above the band gap of 1.54 eV, of which a film 500 nm thick on a mirror, with no reflection at its front, absorbs 14.6 by direct transitions. With only the radiative loss of a perfect absorber with that gap, a film's efficiency would be 16.4%.", "Spin–orbit coupling, which is left out, narrows the least direct gap by an estimated 0.18 eV, and may move the onsets by as much. The absorption at 589 nm could then be much stronger.", "The remaining notes are on the crystal's structure and ground state.", "The ground state's band edges weren't searched for again with spin–orbit coupling, so its gap with that may be too wide."]}, "run_times": {"this_property": ["Our DFT code, HSE06 single point with band energies (22 atoms, 24 k-points, bands at 4 k-points): 7.2 min on 32 vCPUs (AMD EPYC).", "Our DFT code, r²SCAN+rVV10 single point with independent-particle optics (22 atoms, 24 k-points, 304 bands, k·p interpolation between the k-points): 4.6 min on 4 vCPUs (AMD EPYC).", "Our DFT code, r²SCAN+rVV10 single point with independent-particle optics (22 atoms, 24 k-points, 1 k-point for the optics, 55 empty bands): 1.9 min on 4 vCPUs (AMD EPYC).", "Together these used 4.3 vCPU-hours."]}}